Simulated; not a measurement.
{"property": "core-level binding energies and their shifts (XPS)", "surface": "bare Mo(110)", "species": "RuCp2 (bis(cyclopentadienyl)ruthenium), adsorbed whole. Its Ru is bonded to 4 Mo of the surface; 2 of its C are each bonded to 1 Mo of the surface; 2 of its C are each bonded to 2 Mo of the surface; 1 of its C is bonded to 3 Mo of the surface. Within the adsorbate 4 Ru–C bonds opened.", "structure_from": "r²SCAN+rVV10 in our DFT code relaxed it, after a search with a learned potential. It's the lowest structure found in which the adsorbate stays whole, and its reactions, which may lead lower, weren't searched for. In that functional it lies at -3.93 eV from the clean slab and the free adsorbate.", "series": ["Core levels after adsorption of compounds of Ru on bare Mo(110), changing the ligands", "Core levels after adsorption of the compounds MCp2 on bare Mo(110), changing the central atom M", "Core levels after adsorption of RuCp2 on the close-packed faces of bare metals, changing the metal", "Core levels after adsorption of RuCp2 on the metals, nitrides and oxides that meet in selective deposition, changing the surface"], "slab": "The slab was cut from the bulk crystal, with 4 atomic layers. The lowest 2 are held at the bulk's places. Here its cell has 64 Mo, Ru, 10 C and 10 H in all, on 1.12 nm², which makes 0.89 of the added species per nm².", "definition": "A binding energy is the energy that takes one electron out of that atom's core shell, with the other electrons relaxed and the nuclei held, as in the main line of an X-ray photoelectron spectrum (XPS). It counts from the Fermi level. For a shift from a gas, the clean face's work function is added. A shift is this line less the other, so that a positive one is a higher binding energy. Its initial-state part is the change in the depth of the shell's Kohn–Sham level without a hole, and its final-state part is the rest, which is negative where the hole is better screened. Satellites, multiplets and vibrations are left out.", "method": "Plane-wave PAW DFT in VASP 6.6.1, in r²SCAN, RPBE and PBEsol, all on that one structure, with a cutoff of 450 eV, real-space projectors, Gaussian smearing of 0.15 eV, a Γ-centred 3×3 mesh, and the Coulomb kernel cut off across the vacuum. The PAW files are Mo_sv, Ru, C and H. Each energy is the difference of two self-consistent total energies, with and without the hole (ΔSCF). The hole is spherical and has no spin, and the rest of the core is frozen. The runs have no spin. The electron goes to the Fermi level. Our own classical correction, for a charge and its mirror image with the calculated dipole, takes out the repulsion of the hole's periodic images. Charges are Bader's, from critic2, and count the hole's own. They're only a rough guide to a shift, since a hole makes its atom's basin swell, and the border between two atoms of one element moves easily. So a species' gain of Bader electrons overstates what the hole draws from the slab, most of all where its atom is bonded to the surface. A bond here is a distance within about 0.4 Å of the sum of two covalent radii.", "scale": "The calculation gives only differences, so each functional is made to match one measured line of each element, which no shift depends on: Ru 3d5/2 at 280 eV from the Fermi level in ruthenium (as given by the X-Ray Data Booklet); C 1s at 290.84 eV in CH4 gas (as given by Wang and Chong, 2025); Mo 3d5/2 at 227.9 eV from the Fermi level in molybdenum (as given by the X-Ray Data Booklet).", "known_errors": "Our lab check was on faces of metals, clean and with atoms or small molecules. r²SCAN missed 19 measured shifts of the substrate's own top atoms by 0.07 eV on average, or 20% of their mean size (RPBE by 0.06 eV and PBEsol by 0.06 eV), and by 0.1 at most, and had the right sign in 15 of the 15 of 0.2 eV or more. It missed 34 binding energies by 0.20 eV on average, or 0.05% (RPBE by 0.26 eV and PBEsol by 0.27 eV), and by 0.7 at most. In a change of those from one species or surface to another it missed by 0.29 eV, or 23% of the changes' mean size. That met our own marks. It had no case like this one, with such a species on this sort of substrate, so these values' errors may be larger. A transition metal's own line in a compound is less sure: r²SCAN missed 6 measured shifts of Ti, Cr, Fe and Co between gases by 0.45 eV on average, or 18% (HSE06 by 0.30 eV). The scale of Ru is set in a metallic crystal, and carries over to other materials less well. On such scales r²SCAN's binding energies of gases were off from measurements by -0.1 to +0.1 eV for Sn, -1.2 to -0.3 eV for Ti, -1.1 to -0.3 eV for Cr, +0.3 to +0.4 eV for Fe and +0.2 to +0.9 eV for Co (at most 0.3%), and no other element was tested. A distance between such a line and another element's has that error too, and shifts between like compounds should be surer. On the molecules by which we chose the PAW files, r²SCAN's shifts differed on average from those of all-electron PySCF, whose whole core relaxes, by 0.34 eV for Ru (5%; 3 molecules; 0.07 eV in the final-state part alone), 0.05 eV for C (1%; 10 molecules; 0.03 eV in the final-state part alone) and 0.17 eV for Mo (3%; 4 molecules; 0.04 eV in the final-state part alone). In tests on Al, Cu or Ru, a line moved by 0.02 eV on average and 0.07 at most with the holes twice as far apart, at the same coverage (6 holes, in PBEsol); by 0.01 eV on average and 0.02 at most with a finer k-mesh (6 holes, in PBEsol); by 0.04 eV on average and 0.14 at most with a cutoff of 600 eV and exact projectors (6 holes, in r²SCAN). At the top of a tall species the holes' distance moved one by 0.11 eV. No thicker slab of a metal was tested. No shift of a surface species from a free molecule was checked against measurements, and such a one also has the error of the face's vacuum level. The lines are for this coverage, and include the field of the species in the other cells. In three PBEsol tests outside metals, a quarter of the coverage moved a line by 0.14 to 0.37 eV, or 14 to 27% of the species' change to the vacuum level. A line also depends on its structure: bonds 0.02 Å shorter moved one molecule's Hf 4f by 0.22 eV.", "doubts_on_the_structure": ["It counts as whole, but has 4 Ru–C bonds stretched by over 18%, and so has gone part of the way to a reaction."], "not_calculated": "The lines of 1 further sort of atom in or beside the species.", "substrate": {"about": "Its own lines are of a hole in a supercell of 64 atoms of the bulk crystal, at the slab's calculated lattice. The scales' crystals have lattices of their own, so even a pure metal's line can differ a little from the one that sets its scale.", "binding_energy_eV": {"Mo 3d5/2": {"r²SCAN": 227.9, "RPBE": 227.9, "PBEsol": 227.9}}, "clean_face's_work_function_eV": {"r²SCAN": 4.63, "RPBE": 4.45, "PBEsol": 4.74}, "work_function_with_the_species_in_r²SCAN_eV": 3.5}, "lines": [{"line": "Ru 3d5/2", "atom": "Ru1", "which_is": "Ru in RuCp2, bonded to 6 C, and to 4 Mo of the surface", "atoms_like_it_with_itself": 1, "bond_lengths_ang": {"C": [2.23, 2.29, 2.29, 2.33, 2.33, 2.34], "surface Mo": [2.51, 2.57, 2.75, 3.0]}, "height_over_the_clean_face's_outermost_heavy_atom_ang": 2.0, "binding_energy_eV": {"r²SCAN": 279.77, "RPBE": 279.76, "PBEsol": 279.75}, "shifts": [{"from": "free RuCp2's Ru bonded to 10 C", "eV": {"r²SCAN": -1.37, "RPBE": -1.45, "PBEsol": -1.22}, "initial-state_part_in_r²SCAN_eV": 1.77, "final-state_part_in_r²SCAN_eV": -3.14}], "in_r²SCAN": {"bader_charge_without_and_with_the_hole_e": [-0.07, -0.29], "species'_gain_of_bader_electrons_with_the_hole": 1.08, "correction_for_the_hole's_images_already_included_eV": 0.0}}, {"line": "C 1s", "atom": "C2", "which_is": "C in RuCp2, bonded to H and 2 C, and to 2 Mo of the surface", "atoms_like_it_with_itself": 2, "bond_lengths_ang": {"H": [1.09], "C": [1.52, 1.55], "surface Mo": [2.28, 2.36]}, "height_over_the_clean_face's_outermost_heavy_atom_ang": 2.0, "binding_energy_eV": {"r²SCAN": 284.11, "RPBE": 284.18, "PBEsol": 284.31}, "shifts": [{"from": "free RuCp2's C bonded to H, 2 C and Ru", "eV": {"r²SCAN": -1.34, "RPBE": -1.39, "PBEsol": -1.16}, "initial-state_part_in_r²SCAN_eV": 1.33, "final-state_part_in_r²SCAN_eV": -2.67}], "in_r²SCAN": {"bader_charge_without_and_with_the_hole_e": [-0.37, -1.15], "species'_gain_of_bader_electrons_with_the_hole": 0.86, "range_of_the_like_atoms'_initial-state_shifts_from_this_one_eV": [0.0, 0.26], "correction_for_the_hole's_images_already_included_eV": 0.0}}, {"line": "C 1s", "atom": "C3", "which_is": "C in RuCp2, bonded to H and 2 C, and to 3 Mo of the surface", "atoms_like_it_with_itself": 1, "bond_lengths_ang": {"H": [1.09], "C": [1.47, 1.52], "surface Mo": [2.49, 2.54, 2.66]}, "height_over_the_clean_face's_outermost_heavy_atom_ang": 2.0, "binding_energy_eV": {"r²SCAN": 284.37, "RPBE": 284.43, "PBEsol": 284.56}, "shifts": [{"from": "free RuCp2's C bonded to H, 2 C and Ru", "eV": {"r²SCAN": -1.08, "RPBE": -1.15, "PBEsol": -0.92}, "initial-state_part_in_r²SCAN_eV": 1.67, "final-state_part_in_r²SCAN_eV": -2.75}], "in_r²SCAN": {"bader_charge_without_and_with_the_hole_e": [-0.38, -1.2], "species'_gain_of_bader_electrons_with_the_hole": 0.84, "correction_for_the_hole's_images_already_included_eV": 0.0}}, {"line": "C 1s", "atom": "C4", "which_is": "C in RuCp2, bonded to H and 2 C, and to Mo of the surface", "atoms_like_it_with_itself": 1, "bond_lengths_ang": {"H": [1.08], "C": [1.46, 1.47], "surface Mo": [2.14]}, "height_over_the_clean_face's_outermost_heavy_atom_ang": 2.2, "binding_energy_eV": {"r²SCAN": 283.89, "RPBE": 283.92, "PBEsol": 284.03}, "shifts": [{"from": "free RuCp2's C bonded to H, 2 C and Ru", "eV": {"r²SCAN": -1.56, "RPBE": -1.65, "PBEsol": -1.44}, "initial-state_part_in_r²SCAN_eV": 1.15, "final-state_part_in_r²SCAN_eV": -2.71}], "in_r²SCAN": {"bader_charge_without_and_with_the_hole_e": [-0.22, -1.23], "species'_gain_of_bader_electrons_with_the_hole": 0.9, "correction_for_the_hole's_images_already_included_eV": 0.0}}, {"line": "C 1s", "atom": "C5", "which_is": "C in RuCp2, bonded to H, 2 C and Ru, and to Mo of the surface", "atoms_like_it_with_itself": 1, "bond_lengths_ang": {"H": [1.09], "C": [1.52, 1.55], "Ru": [2.33], "surface Mo": [2.19]}, "height_over_the_clean_face's_outermost_heavy_atom_ang": 2.3, "binding_energy_eV": {"r²SCAN": 284.35, "RPBE": 284.41, "PBEsol": 284.55}, "shifts": [{"from": "free RuCp2's C bonded to H, 2 C and Ru", "eV": {"r²SCAN": -1.1, "RPBE": -1.17, "PBEsol": -0.93}, "initial-state_part_in_r²SCAN_eV": 1.51, "final-state_part_in_r²SCAN_eV": -2.61}], "in_r²SCAN": {"bader_charge_without_and_with_the_hole_e": [-0.32, -1.1], "species'_gain_of_bader_electrons_with_the_hole": 0.89, "correction_for_the_hole's_images_already_included_eV": 0.0}}, {"line": "C 1s", "atom": "C6", "which_is": "C in RuCp2, bonded to H, 2 C and Ru", "atoms_like_it_with_itself": 5, "bond_lengths_ang": {"H": [1.08], "C": [1.41, 1.44], "Ru": [2.29]}, "height_over_the_clean_face's_outermost_heavy_atom_ang": 3.3, "binding_energy_eV": {"r²SCAN": 284.69, "RPBE": 284.65, "PBEsol": 284.73}, "shifts": [{"from": "free RuCp2's C bonded to H, 2 C and Ru", "eV": {"r²SCAN": -0.76, "RPBE": -0.92, "PBEsol": -0.74}, "initial-state_part_in_r²SCAN_eV": 1.54, "final-state_part_in_r²SCAN_eV": -2.3}], "in_r²SCAN": {"bader_charge_without_and_with_the_hole_e": [-0.14, -1.25], "species'_gain_of_bader_electrons_with_the_hole": 0.78, "range_of_the_like_atoms'_initial-state_shifts_from_this_one_eV": [-0.07, 0.22], "correction_for_the_hole's_images_already_included_eV": -0.02}}, {"line": "Mo 3d5/2", "atom": "Mo7", "which_is": "surface Mo bonded to 10 Mo, and to 3 C of the species", "atoms_like_it_with_itself": 1, "bond_lengths_ang": {"Mo": "2.68 to 3.15", "species C": [2.14, 2.35, 2.49]}, "height_over_the_clean_face's_outermost_heavy_atom_ang": 0.0, "binding_energy_eV": {"r²SCAN": 227.7, "RPBE": 227.69, "PBEsol": 227.69}, "shifts": [{"from": "the substrate's own line", "eV": {"r²SCAN": -0.2, "RPBE": -0.2, "PBEsol": -0.2}, "initial-state_part_in_r²SCAN_eV": -0.15, "final-state_part_in_r²SCAN_eV": -0.05}], "in_r²SCAN": {"bader_charge_without_and_with_the_hole_e": [0.33, -0.14], "correction_for_the_hole's_images_already_included_eV": 0.0}}, {"line": "Mo 3d5/2", "atom": "Mo8", "which_is": "surface Mo bonded to 10 Mo, and to 2 C and Ru of the species", "atoms_like_it_with_itself": 1, "bond_lengths_ang": {"Mo": "2.64 to 3.21", "species C": [2.19, 2.36], "species Ru": [2.75]}, "height_over_the_clean_face's_outermost_heavy_atom_ang": 0.2, "binding_energy_eV": {"r²SCAN": 228.11, "RPBE": 228.07, "PBEsol": 228.07}, "shifts": [{"from": "the substrate's own line", "eV": {"r²SCAN": 0.21, "RPBE": 0.17, "PBEsol": 0.17}, "initial-state_part_in_r²SCAN_eV": 0.33, "final-state_part_in_r²SCAN_eV": -0.12}], "in_r²SCAN": {"bader_charge_without_and_with_the_hole_e": [0.48, 0.0], "correction_for_the_hole's_images_already_included_eV": 0.0}}, {"line": "Mo 3d5/2", "atom": "Mo9", "which_is": "surface Mo bonded to 10 Mo, and to 2 C of the species", "atoms_like_it_with_itself": 1, "bond_lengths_ang": {"Mo": "2.64 to 3.17", "species C": [2.28, 2.54]}, "height_over_the_clean_face's_outermost_heavy_atom_ang": 0.1, "binding_energy_eV": {"r²SCAN": 227.83, "RPBE": 227.8, "PBEsol": 227.8}, "shifts": [{"from": "the substrate's own line", "eV": {"r²SCAN": -0.07, "RPBE": -0.09, "PBEsol": -0.09}, "initial-state_part_in_r²SCAN_eV": 0.02, "final-state_part_in_r²SCAN_eV": -0.09}], "in_r²SCAN": {"bader_charge_without_and_with_the_hole_e": [0.24, -0.2], "correction_for_the_hole's_images_already_included_eV": 0.0}}, {"line": "Mo 3d5/2", "atom": "Mo10", "which_is": "surface Mo bonded to 10 Mo, and to C of the species", "atoms_like_it_with_itself": 2, "bond_lengths_ang": {"Mo": "2.67 to 3.14", "species C": [2.66]}, "height_over_the_clean_face's_outermost_heavy_atom_ang": 0.0, "binding_energy_eV": {"r²SCAN": 227.73, "RPBE": 227.71, "PBEsol": 227.72}, "shifts": [{"from": "the substrate's own line", "eV": {"r²SCAN": -0.17, "RPBE": -0.19, "PBEsol": -0.18}, "initial-state_part_in_r²SCAN_eV": -0.05, "final-state_part_in_r²SCAN_eV": -0.12}], "in_r²SCAN": {"bader_charge_without_and_with_the_hole_e": [0.07, -0.37], "range_of_the_like_atoms'_initial-state_shifts_from_this_one_eV": [0.0, 0.08], "correction_for_the_hole's_images_already_included_eV": 0.0}}], "agreement_of_the_functionals": {"shifts_whose_sign_they_agree_on": 9, "shifts_whose_sign_they_disagree_on": 0, "other_shifts_within_0.1_eV_of_zero_in_one_or_more": 1, "their_mean_span": "0.14 eV, or 18% of the shifts' mean size"}, "clean_face's_top_atoms'_binding_energies_in_r²SCAN_eV": ["Mo bonded to 10 Mo, 0.0 Å deep: 227.71", "Mo bonded to 14 Mo, 2.1 Å deep: 228.03"], "structure": {"about": "In Å, with z along the outward normal. The atoms with lines are numbered, and the rest of the species and the slab's nearest atoms follow.", "cell_ang": [[10.891, 0.0, 0.0], [-3.63, 10.268, 0.0], [0.0, 0.0, 22.0]], "atoms": ["Ru1 0.00 0.00 0.00", "C2 -2.36 2.57 0.02", "C3 -3.87 2.68 -0.02", "C4 -4.43 1.34 0.20", "C5 -2.04 1.09 0.32", "C6 0.59 -1.74 1.37", "Mo7 -4.42 1.21 -1.94", "Mo8 -1.60 1.30 -1.83", "Mo9 -2.57 3.75 -1.92", "Mo10 -5.29 3.82 -1.95", "C -0.04 -0.78 2.19", "C 0.73 0.42 2.18", "C 1.84 0.22 1.34", "C 1.76 -1.12 0.80", "H -0.97 -0.94 2.73", "H 0.50 1.33 2.71", "H 2.63 0.93 1.13", "H 2.57 -1.65 0.29", "H 0.27 -2.75 1.19", "C -3.35 0.38 -0.02", "H -1.79 3.26 0.63", "H -1.79 0.98 1.37", "H -3.46 -0.65 0.36", "H -5.30 1.16 0.82", "H -4.37 3.52 0.48", "Mo 1.94 -1.30 -1.88", "Mo -3.45 -1.33 -1.94", "Mo -0.79 -1.40 -1.92", "Mo 1.09 1.32 -1.92", "Mo -4.38 5.10 -4.10", "Mo -3.46 2.54 -4.13", "Mo -5.30 -0.05 -4.13", "Mo -6.20 2.53 -4.11", "Mo -6.20 6.37 -1.97", "Mo -7.12 1.27 -1.99", "Mo -7.99 3.81 -1.98", "Mo -0.75 2.55 -4.11", "Mo -1.66 5.12 -4.12", "Mo -3.49 6.35 -1.99", "Mo 0.19 3.83 -2.01", "Mo -2.57 -0.04 -4.09", "Mo -7.11 5.10 -4.11", "Mo -6.24 -1.32 -2.03", "Mo 0.14 -0.03 -4.08", "Mo -0.79 6.38 -2.00"]}, "run_times": ["the ground state of a slab in VASP, in PBEsol and then RPBE and then r²SCAN (85 atoms): 4,147 s on 16 vCPUs (AMD EPYC).", "a core hole of a slab in VASP, in PBEsol and then RPBE and then r²SCAN, 10 runs (85 atoms): 2,417 to 4,579 s each on 16 vCPUs (AMD EPYC, Intel Xeon)."]}